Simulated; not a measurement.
{"formula": "RbScGa2Cl6", "space_group": "R3", "property": "orbital make-up of the electronic states", "method": {"name": "r²SCAN+rVV10, with Löwdin's projections of the states", "program": "our DFT code", "known_error": "In our tests on 61 crystals, our DFT code and VASP agreed within 0.05 eV on a centre and 1 point on a share nine times in ten, but another choice of orbitals often changes a share by 10 to 60% of itself, and typically moves a centre by 0.1 eV, or by 0.3 for an early metal's d and 0.7 for a metal's p."}, "notes": ["Our DFT code projects the states on free atoms' orbitals, made orthogonal by Löwdin's method, and our own script averages over energy, so counts and shares are approximate.", "A shell's centre is the mean energy of the middle 80% of its filled states, over all its element's atoms, and its marks are the means around their 10% and 90% points. Its count includes its share of the bonds, so a formally empty shell has one too.", "Energies are from the valence-band top, and states are counted down to −17 eV. A shell may have gaps between its marks, so its centre is a mean and needn't be a level. Weight in a distant band can pull a mark far out, and the centre too.", "The shares of the highest filled and the lowest empty state are means over any states that are degenerate with them. Those within 0.3 eV can differ, since a flatter band nearby can outweigh that state.", "The rest of the states lies in shells that aren't named, such as most elements' outer s, or in no orbital, as between the atoms. Most metals' empty p shells aren't projected on, so their neighbours' counts and shares take in part of that weight.", "The d shell of Sc is wide enough to take in part of the neighbours' states, so its weight in the filled states can be too high.", "These states are calculated without spin–orbit coupling, which would split Rb 4p.", "The remaining notes are on the crystal's structure and ground state.", "The gap of a halide in r²SCAN+rVV10 is typically 25 to 35% too narrow, by our tests."], "values": {"filled_shells": {"Rb 4p": {"electrons_per_atom": 6.0, "centre_eV": -9.76, "lower_mark_eV": -9.8, "upper_mark_eV": -9.7}, "Sc 3d": {"electrons_per_atom": 1.5, "centre_eV": null, "lower_mark_eV": null, "upper_mark_eV": -1.7}, "Ga 4s": {"electrons_per_atom": 1.9, "centre_eV": -2.64, "lower_mark_eV": -5.1, "upper_mark_eV": -0.2}, "Ga 4p": {"electrons_per_atom": 0.8, "centre_eV": null, "lower_mark_eV": null, "upper_mark_eV": -1.7}, "Cl 3p": {"electrons_per_atom": 5.5, "centre_eV": -2.57, "lower_mark_eV": -3.9, "upper_mark_eV": -1.4}}, "shares_within_0.3_eV_of_the_valence_band_top_percent": {"Cl 3p": 49, "Ga 4s": 44, "Sc 3d": 3, "Ga 4p": 2, "the rest": 2}, "shares_within_0.3_eV_of_the_conduction_band_bottom_percent": {"Sc 3d": 84, "Cl 3p": 7, "Ga 4p": 5, "the rest": 3}, "shares_of_the_highest_filled_state_percent": {"Cl 3p": 47, "Ga 4s": 46, "Sc 3d": 3, "Ga 4p": 2, "the rest": 1}, "shares_of_the_lowest_empty_state_percent": {"Sc 3d": 81, "Ga 4p": 11, "Cl 3p": 5, "the rest": 3}}, "structure": {"cell": {"a": 7.464, "c": 18.287}, "sites": [["Rb", "3a", 0, 0, 0], ["Sc", "3a", 0, 0, 0.4822], ["Ga", "3a", 0, 0, 0.2774], ["Ga", "3a", 0, 0, 0.7913], ["Cl", "9b", 0.0304, 0.2928, 0.5541], ["Cl", "9b", 0.0286, 0.7528, 0.3937]], "relaxed_in": "r²SCAN+rVV10", "starting_structure": "a calculated one from the Alexandria database"}, "ground_state": {"method": "r²SCAN+rVV10", "program": "our DFT code", "energy_above_hull_meV_per_atom": 143, "magnetic_order": "none"}, "notes_on_the_results": {"notes": ["Part of Sc 3d lies far down, among the s bands, which pull its lower mark down to −11.7 eV, and can pull its centre too, which comes out at −3.58 eV, so neither is given as a value.", "Part of Ga 4p lies far down, among the s bands, which pull its lower mark down to −14.8 eV, and can pull its centre too, which comes out at −4.98 eV, so neither is given as a value.", "The highest energy at which Rb 4p holds most of the states is −9.72 eV, and the next band begins 4.45 eV above that."]}, "run_times": {"this_property": ["Our DFT code, r²SCAN+rVV10 single point with density of states (10 atoms, 4×4×4 k-mesh, 9×9×9 k-mesh for the density of states): 15 s on 16 vCPUs (AMD EPYC)."]}}